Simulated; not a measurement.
{"material": "amorphous SiZrO₄ on Si", "family": "amorphous insulators on silicon, germanium and other cubic channels", "design": {"channel": "Si", "host": "Si", "guest": "Zr", "share": 0.5, "nitrogen": 0}, "what": "one periodic stack of amorphous SiZrO₄ and Si(001), with two interfaces", "formula": "Zr20O96Si108", "method": "A stack is periodic, with two abrupt interfaces on Si(001), and has no native oxide, interlayer, hydrogen or fixed charge. The insulator has just enough extra anions to take the electrons of the faces' cut bonds. The insulator was melted and quenched between the faces by the learned potential PET-MAD, with every mass set to 25 u, under restraints that keep the channel whole, its back bonds free of anions, the anions apart and the film unpolarised. Then r²SCAN relaxed it for up to about eight steps at one k-point, with the channel's inner planes held, and lined up the two sides by the potentials at their atoms. The insulator's edges are medians over 6 cells of the glass alone, which PET-MAD quenched and r²SCAN relaxed. They are from PBE0 with 1/ε∞ of exact exchange, in one snapshot of PET-MAD's zero-point and 300 K vibrations. The channel's edges are HSE06's at r²SCAN's lattice, with the valence edge raised as spin–orbit coupling raises r²SCAN's. The code is our DFT code, but for the channel's lattice and spin–orbit shift and the glass's ε∞, which are VASP's.", "check_against_measurements": {"summary": "This method failed its check, against internal photoemission from one group on 12 channels and photoemission from seven groups on silicon. Between channels, a change in the insulator's conduction edge over the channel's valence edge was 0.68 eV off (root mean square), where 0.5 was allowed and predicting no change gives 0.70. A change of insulator was 0.69 eV off for electrons, against 0.64, and 0.87 for holes, against 0.92. Without silica, both were about twice as far off as predicting no change. Against internal photoemission, the conduction edges of insulators other than silica lay 0.5 eV too low on silicon, on average, and 0.5 eV too high on germanium. Barriers for holes were 0.7 eV too high on average, and Al₂O₃'s and HfO₂'s on silicon 0.9 to 2.3 eV too high. Nine of the alloy channels weren't compared, SiGe among them. The channel's gap, which the barrier for electrons subtracts, is unchecked, as are the density, the permittivity and the bonds.", "properties": {}}, "caveats": ["The potential feels no long-range field, and it sets where the ions near the interface end up, and so the interface's dipole. Melting eight pairs again in r²SCAN moved their mean barriers by up to 0.7 eV, and the standard errors leave that out.", "A stack has a gap if r²SCAN gives it over 0.3 eV at its one k-point. The others are averaged in, and the mean is unsound if they are the majority.", "By our own rule, a cell is partly crystallised if its cations' strongest Bragg peak is over half a perfect crystal's. Glassy ones have 0.15 to 0.4 of it, and some lie between.", "The hybrid's gaps of these glasses can miss those of real films by about 2 eV either way. Silica's is 9.9 eV against a measured 8.9 (Afanas'ev and Stesmans, 2000)."], "against_photoemission": "This very pair wasn't compared. In the check's Si₀.₆Hf₀.₄O₂ on Si, the insulator's conduction edge over the channel's valence edge is 0.28 eV above one group's measured value, and the barrier for holes is 1.22 eV above one group's measured value. In the check's SiO₂ on Si, the insulator's conduction edge over the channel's valence edge is 0.11 eV below the median of 3 series of measurements (whose values span 0.2 eV), and the barrier for holes is 1.13 eV above the median of 5 series of measurements (whose values span 0.5 eV). In the check's ZrO₂ on Si, the insulator's conduction edge over the channel's valence edge is 0.57 eV below the median of 3 series of measurements (whose values span 1.0 eV), and the barrier for holes is 0.30 eV above the median of 3 series of measurements (whose values span 0.6 eV). This design may miss by another amount.", "this_stack": {"electron_barrier_ev": 1.192, "hole_barrier_ev": 4.999, "r2scan_gap_at_one_k_point_ev": 1.112}, "mean_of_all_stacks": {"electron_barrier_ev": 1.685, "hole_barrier_ev": 4.507, "percent_with_a_gap": 90.0}, "partly_crystallised": false, "strongest_bragg_peak_of_the_cations": 0.273, "mean_atom_of_the_channel_faces": {"bonds_to_insulator_anions": 2.062, "bonds_to_insulator_cations": 0.0, "bonds_along_the_face": 0.0, "share_with_under_four_bonds": 0.0}, "largest_force_left_ev_angstrom": 0.104, "quench_ps": 14.1, "structure_from_learned_potential": {"lattice_angstrom": [[10.88, 0.0, 0.0], [0.0, 10.88, 0.0], [0.0, 0.0, 31.406]], "sites_fractional": [["Si", 0.9904, 0.9734, 0.4369], ["Si", 0.2869, 0.2571, 0.4346], ["Si", 0.0408, 0.5271, 0.4317], ["Si", 0.2295, 0.7519, 0.4338], ["Si", 0.5287, 0.0316, 0.4325], ["Si", 0.732, 0.2355, 0.4285], ["Si", 0.4744, 0.479, 0.429], ["Si", 0.7806, 0.7683, 0.4334], ["Si", 0.1377, 0.3706, 0.3925], ["Si", 0.3858, 0.1263, 0.3868], ["Si", 0.1215, 0.8777, 0.3871], ["Si", 0.3709, 0.6328, 0.3912], ["Si", 0.6215, 0.3753, 0.3868], ["Si", 0.8821, 0.1209, 0.3928], ["Si", 0.6324, 0.8771, 0.3926], ["Si", 0.884, 0.624, 0.3905], ["Si", 0.0032, 0.2514, 0.3489], ["Si", 0.2521, 0.0017, 0.3464], ["Si", 0.0002, 0.7499, 0.3451], ["Si", 0.252, 0.5019, 0.3469], ["Si", 0.502, 0.2519, 0.3433], ["Si", 0.7537, 0.0019, 0.3474], ["Si", 0.5026, 0.7533, 0.3485], ["Si", 0.7532, 0.5022, 0.3472], ["Si", 0.125, 0.125, 0.3031], ["Si", 0.375, 0.375, 0.3031], ["Si", 0.125, 0.625, 0.3031], ["Si", 0.375, 0.875, 0.3031], ["Si", 0.625, 0.125, 0.3031], ["Si", 0.875, 0.375, 0.3031], ["Si", 0.625, 0.625, 0.3031], ["Si", 0.875, 0.875, 0.3031], ["Si", 0.0, 0.0, 0.2598], ["Si", 0.25, 0.25, 0.2598], ["Si", 0.0, 0.5, 0.2598], ["Si", 0.25, 0.75, 0.2598], ["Si", 0.5, 0.0, 0.2598], ["Si", 0.75, 0.25, 0.2598], ["Si", 0.5, 0.5, 0.2598], ["Si", 0.75, 0.75, 0.2598], ["Si", 0.125, 0.375, 0.2165], ["Si", 0.375, 0.125, 0.2165], ["Si", 0.125, 0.875, 0.2165], ["Si", 0.375, 0.625, 0.2165], ["Si", 0.625, 0.375, 0.2165], ["Si", 0.875, 0.125, 0.2165], ["Si", 0.625, 0.875, 0.2165], ["Si", 0.875, 0.625, 0.2165], ["Si", 0.0, 0.25, 0.1732], ["Si", 0.25, 0.0, 0.1732], ["Si", 0.0, 0.75, 0.1732], ["Si", 0.25, 0.5, 0.1732], ["Si", 0.5, 0.25, 0.1732], ["Si", 0.75, 0.0, 0.1732], ["Si", 0.5, 0.75, 0.1732], ["Si", 0.75, 0.5, 0.1732], ["Si", 0.125, 0.125, 0.1299], ["Si", 0.375, 0.375, 0.1299], ["Si", 0.125, 0.625, 0.1299], ["Si", 0.375, 0.875, 0.1299], ["Si", 0.625, 0.125, 0.1299], ["Si", 0.875, 0.375, 0.1299], ["Si", 0.625, 0.625, 0.1299], ["Si", 0.875, 0.875, 0.1299], ["Si", 0.0004, 0.9993, 0.0836], ["Si", 0.2466, 0.2531, 0.0847], ["Si", 0.9996, 0.5006, 0.0852], ["Si", 0.2461, 0.7536, 0.0843], ["Si", 0.498, 0.0004, 0.0879], ["Si", 0.7487, 0.2509, 0.0882], ["Si", 0.4951, 0.505, 0.0848], ["Si", 0.7515, 0.7483, 0.0843], ["Si", 0.1258, 0.3821, 0.0394], ["Si", 0.3732, 0.1218, 0.0439], ["Si", 0.1189, 0.8725, 0.036], ["Si", 0.3688, 0.6298, 0.0401], ["Si", 0.6216, 0.3705, 0.045], ["Si", 0.8727, 0.1321, 0.0435], ["Si", 0.6214, 0.8779, 0.044], ["Si", 0.8737, 0.6201, 0.0388], ["Si", 0.9701, 0.2778, 0.9982], ["Si", 0.2726, 0.9837, 0.9974], ["Si", 0.0172, 0.7157, 0.991], ["Si", 0.228, 0.5139, 0.9852], ["Si", 0.5189, 0.2248, 0.0017], ["Si", 0.7246, 0.0254, 0.0037], ["Si", 0.481, 0.7828, 0.9971], ["Si", 0.7573, 0.4722, 0.9993], ["Zr", 0.4372, 0.071, 0.7212], ["Zr", 0.8275, 0.7309, 0.6669], ["Si", 0.9516, 0.7735, 0.8956], ["O", 0.9866, 0.2818, 0.8728], ["Zr", 0.3588, 0.7948, 0.664], ["O", 0.3895, 0.0146, 0.5526], ["O", 0.7192, 0.2397, 0.5399], ["O", 0.2409, 0.4114, 0.7916], ["O", 0.9076, 0.3696, 0.5416], ["O", 0.6449, 0.9606, 0.8912], ["O", 0.7819, 0.9597, 0.9614], ["O", 0.1805, 0.0941, 0.5678], ["O", 0.4772, 0.2226, 0.5647], ["Si", 0.9718, 0.1706, 0.9061], ["Si", 0.6337, 0.9, 0.6112], ["Si", 0.8293, 0.8858, 0.7462], ["Zr", 0.4187, 0.4204, 0.7386], ["O", 0.5631, 0.6819, 0.5374], ["O", 0.1527, 0.392, 0.5392], ["O", 0.1828, 0.4114, 0.9482], ["Zr", 0.0726, 0.7534, 0.735], ["O", 0.1242, 0.9625, 0.7215], ["Zr", 0.4571, 0.5712, 0.8313], ["O", 0.4696, 0.6431, 0.6627], ["Zr", 0.523, 0.5695, 0.9302], ["O", 0.1252, 0.1247, 0.7817], ["O", 0.993, 0.349, 0.7876], ["O", 0.5369, 0.5482, 0.4688], ["Zr", 0.8581, 0.2251, 0.5921], ["O", 0.733, 0.7926, 0.6163], ["O", 0.3767, 0.8829, 0.9821], ["O", 0.074, 0.0027, 0.6384], ["O", 0.8134, 0.5997, 0.7868], ["O", 0.7917, 0.3202, 0.4659], ["Si", 0.9512, 0.3784, 0.8373], ["Zr", 0.4652, 0.6424, 0.5887], ["Zr", 0.5433, 0.795, 0.7633], ["O", 0.2658, 0.1677, 0.4754], ["O", 0.6332, 0.136, 0.4522], ["O", 0.4654, 0.005, 0.4785], ["O", 0.0243, 0.3739, 0.7104], ["O", 0.0708, 0.0113, 0.4778], ["Zr", 0.3299, 0.3433, 0.9205], ["O", 0.2707, 0.2012, 0.888], ["O", 0.37, 0.5207, 0.9612], ["O", 0.6441, 0.9849, 0.568], ["O", 0.8995, 0.8181, 0.7861], ["O", 0.5333, 0.4266, 0.6917], ["Zr", 0.9033, 0.4881, 0.7458], ["O", 0.6798, 0.7882, 0.8177], ["O", 0.2636, 0.6149, 0.8272], ["O", 0.3825, 0.3699, 0.4466], ["O", 0.9449, 0.7387, 0.9456], ["Si", 0.2177, 0.0693, 0.9023], ["Zr", 0.2453, 0.0046, 0.5054], ["O", 0.9989, 0.4633, 0.4761], ["O", 0.2644, 0.8392, 0.4741], ["O", 0.234, 0.0526, 0.9534], ["O", 0.9348, 0.0693, 0.5762], ["O", 0.9749, 0.7201, 0.6298], ["O", 0.1576, 0.8586, 0.7923], ["O", 0.4702, 0.6159, 0.7645], ["O", 0.7106, 0.8087, 0.7296], ["O", 0.6794, 0.2081, 0.7963], ["Zr", 0.1303, 0.366, 0.6578], ["O", 0.6733, 0.5108, 0.9581], ["O", 0.3888, 0.239, 0.7435], ["O", 0.4573, 0.2781, 0.9584], ["O", 0.0708, 0.0663, 0.892], ["O", 0.4458, 0.8029, 0.8199], ["Zr", 0.5558, 0.0952, 0.5299], ["Zr", 0.1048, 0.7021, 0.5902], ["O", 0.2881, 0.7289, 0.6066], ["O", 0.3013, 0.9984, 0.6642], ["O", 0.9219, 0.8634, 0.7063], ["Si", 0.8151, 0.7193, 0.8159], ["O", 0.1359, 0.6311, 0.9774], ["O", 0.8012, 0.3909, 0.8334], ["O", 0.2684, 0.3086, 0.6089], ["O", 0.4634, 0.8692, 0.7114], ["O", 0.0279, 0.5984, 0.5446], ["O", 0.3891, 0.7137, 0.8887], ["Si", 0.7741, 0.3581, 0.515], ["O", 0.4968, 0.84, 0.6139], ["O", 0.0927, 0.7739, 0.8805], ["O", 0.8076, 0.0294, 0.7566], ["O", 0.5673, 0.0043, 0.7684], ["O", 0.4305, 0.4535, 0.8815], ["O", 0.8814, 0.8724, 0.4482], ["O", 0.9921, 0.301, 0.6228], ["Si", 0.6961, 0.3586, 0.7966], ["O", 0.7157, 0.5861, 0.6778], ["O", 0.0504, 0.4915, 0.8456], ["Si", 0.0259, 0.4616, 0.5266], ["O", 0.0819, 0.5932, 0.7715], ["O", 0.4838, 0.1466, 0.6538], ["Si", 0.1601, 0.0378, 0.6781], ["O", 0.7245, 0.7, 0.4752], ["Si", 0.5831, 0.538, 0.662], ["O", 0.5473, 0.7467, 0.95], ["Zr", 0.3572, 0.1389, 0.6001], ["O", 0.9496, 0.6298, 0.7072], ["Si", 0.6348, 0.6079, 0.5014], ["Si", 0.1552, 0.5257, 0.8103], ["O", 0.8301, 0.126, 0.9021], ["Zr", 0.5539, 0.81, 0.8742], ["O", 0.8741, 0.6878, 0.8618], ["Si", 0.0679, 0.0087, 0.586], ["O", 0.2598, 0.4127, 0.7064], ["O", 0.1576, 0.5086, 0.6143], ["O", 0.5587, 0.4217, 0.8015], ["O", 0.6638, 0.9926, 0.6515], ["O", 0.354, 0.5128, 0.5635], ["Zr", 0.2522, 0.7975, 0.8539], ["O", 0.8652, 0.378, 0.9827], ["O", 0.008, 0.2091, 0.9539], ["O", 0.6344, 0.1521, 0.7136], ["O", 0.7252, 0.2219, 0.6356], ["O", 0.1658, 0.1842, 0.6889], ["O", 0.5982, 0.6273, 0.8709], ["Zr", 0.1497, 0.2882, 0.7525], ["Si", 0.6785, 0.1013, 0.7617], ["Si", 0.2418, 0.4312, 0.579], ["O", 0.288, 0.9637, 0.8756], ["O", 0.0967, 0.877, 0.5639], ["O", 0.6228, 0.125, 0.9858], ["Si", 0.1821, 0.9926, 0.7703], ["O", 0.7524, 0.3869, 0.7497], ["O", 0.8799, 0.9015, 0.8885], ["O", 0.3258, 0.0064, 0.764], ["O", 0.7136, 0.4915, 0.5192], ["O", 0.1349, 0.6382, 0.4455], ["Si", 0.779, 0.9886, 0.9111], ["O", 0.5818, 0.5152, 0.6111], ["O", 0.2103, 0.738, 0.6966], ["Si", 0.633, 0.1359, 0.661]]}, "structure_after_r2scan": {"lattice_angstrom": [[10.88, 0.0, 0.0], [0.0, 10.88, 0.0], [0.0, 0.0, 31.406]], "sites_fractional": [["Si", 0.9896, 0.9708, 0.4373], ["Si", 0.2864, 0.2611, 0.4339], ["Si", 0.0395, 0.5273, 0.4318], ["Si", 0.2284, 0.7464, 0.4338], ["Si", 0.5241, 0.0317, 0.4317], ["Si", 0.7272, 0.2328, 0.429], ["Si", 0.4741, 0.478, 0.4287], ["Si", 0.7803, 0.7697, 0.435], ["Si", 0.1353, 0.3715, 0.3926], ["Si", 0.3827, 0.1277, 0.3865], ["Si", 0.1203, 0.8746, 0.3879], ["Si", 0.3705, 0.6311, 0.3912], ["Si", 0.6206, 0.3738, 0.387], ["Si", 0.8807, 0.1204, 0.3943], ["Si", 0.6308, 0.8761, 0.3937], ["Si", 0.882, 0.6248, 0.3917], ["Si", 0.0016, 0.2504, 0.349], ["Si", 0.2501, 0.9998, 0.3464], ["Si", 0.9989, 0.7486, 0.3451], ["Si", 0.2513, 0.501, 0.3468], ["Si", 0.5015, 0.2513, 0.343], ["Si", 0.7529, 0.0012, 0.3479], ["Si", 0.502, 0.7523, 0.3484], ["Si", 0.7529, 0.5018, 0.3473], ["Si", 0.125, 0.125, 0.3031], ["Si", 0.375, 0.375, 0.3031], ["Si", 0.125, 0.625, 0.3031], ["Si", 0.375, 0.875, 0.3031], ["Si", 0.625, 0.125, 0.3031], ["Si", 0.875, 0.375, 0.3031], ["Si", 0.625, 0.625, 0.3031], ["Si", 0.875, 0.875, 0.3031], ["Si", 0.0, 0.0, 0.2598], ["Si", 0.25, 0.25, 0.2598], ["Si", 0.0, 0.5, 0.2598], ["Si", 0.25, 0.75, 0.2598], ["Si", 0.5, 0.0, 0.2598], ["Si", 0.75, 0.25, 0.2598], ["Si", 0.5, 0.5, 0.2598], ["Si", 0.75, 0.75, 0.2598], ["Si", 0.125, 0.375, 0.2165], ["Si", 0.375, 0.125, 0.2165], ["Si", 0.125, 0.875, 0.2165], ["Si", 0.375, 0.625, 0.2165], ["Si", 0.625, 0.375, 0.2165], ["Si", 0.875, 0.125, 0.2165], ["Si", 0.625, 0.875, 0.2165], ["Si", 0.875, 0.625, 0.2165], ["Si", 0.0, 0.25, 0.1732], ["Si", 0.25, 0.0, 0.1732], ["Si", 0.0, 0.75, 0.1732], ["Si", 0.25, 0.5, 0.1732], ["Si", 0.5, 0.25, 0.1732], ["Si", 0.75, 0.0, 0.1732], ["Si", 0.5, 0.75, 0.1732], ["Si", 0.75, 0.5, 0.1732], ["Si", 0.125, 0.125, 0.1299], ["Si", 0.375, 0.375, 0.1299], ["Si", 0.125, 0.625, 0.1299], ["Si", 0.375, 0.875, 0.1299], ["Si", 0.625, 0.125, 0.1299], ["Si", 0.875, 0.375, 0.1299], ["Si", 0.625, 0.625, 0.1299], ["Si", 0.875, 0.875, 0.1299], ["Si", 0.0013, 0.9981, 0.0846], ["Si", 0.2462, 0.2525, 0.0859], ["Si", 0.9998, 0.4992, 0.0861], ["Si", 0.2472, 0.7532, 0.0848], ["Si", 0.498, 0.9999, 0.0884], ["Si", 0.7492, 0.2503, 0.0888], ["Si", 0.4956, 0.5049, 0.0857], ["Si", 0.7526, 0.7476, 0.0854], ["Si", 0.1265, 0.3801, 0.0412], ["Si", 0.3719, 0.1221, 0.045], ["Si", 0.1183, 0.8713, 0.0369], ["Si", 0.3703, 0.6279, 0.0407], ["Si", 0.6207, 0.3706, 0.0462], ["Si", 0.8743, 0.13, 0.045], ["Si", 0.6226, 0.8756, 0.0455], ["Si", 0.8745, 0.6204, 0.0402], ["Si", 0.9719, 0.2764, 0.0013], ["Si", 0.2731, 0.9815, 0.9997], ["Si", 0.0208, 0.712, 0.9932], ["Si", 0.2361, 0.5138, 0.9916], ["Si", 0.5199, 0.2232, 0.004], ["Si", 0.7256, 0.0238, 0.0067], ["Si", 0.4815, 0.7809, 0.9997], ["Si", 0.7597, 0.471, 0.0022], ["Zr", 0.4296, 0.0674, 0.7213], ["Zr", 0.8194, 0.7226, 0.6666], ["Si", 0.953, 0.7721, 0.8975], ["O", 0.983, 0.2821, 0.8758], ["Zr", 0.3517, 0.7914, 0.6634], ["O", 0.3901, 0.0099, 0.5522], ["O", 0.7094, 0.2418, 0.5419], ["O", 0.2364, 0.4091, 0.7923], ["O", 0.8999, 0.3663, 0.5422], ["O", 0.6469, 0.9551, 0.8938], ["O", 0.7828, 0.9566, 0.9645], ["O", 0.1773, 0.0751, 0.5673], ["O", 0.4702, 0.2192, 0.5651], ["Si", 0.9713, 0.17, 0.909], ["Si", 0.6284, 0.898, 0.6109], ["Si", 0.8214, 0.8805, 0.7453], ["Zr", 0.4113, 0.4179, 0.7393], ["O", 0.5558, 0.6784, 0.5378], ["O", 0.1427, 0.383, 0.5395], ["O", 0.1904, 0.4066, 0.9545], ["Zr", 0.0653, 0.7504, 0.7352], ["O", 0.1128, 0.9603, 0.7221], ["Zr", 0.4549, 0.5644, 0.8342], ["O", 0.4577, 0.6367, 0.664], ["Zr", 0.5278, 0.5672, 0.9326], ["O", 0.1194, 0.1211, 0.783], ["O", 0.9905, 0.3428, 0.7895], ["O", 0.5363, 0.5474, 0.4689], ["Zr", 0.8496, 0.2237, 0.5919], ["O", 0.7308, 0.7933, 0.6166], ["O", 0.3778, 0.8815, 0.9851], ["O", 0.0638, 0.0041, 0.6391], ["O", 0.813, 0.5933, 0.7901], ["O", 0.7833, 0.3176, 0.4674], ["Si", 0.9482, 0.3741, 0.8389], ["Zr", 0.4548, 0.6362, 0.5873], ["Zr", 0.5347, 0.7884, 0.7633], ["O", 0.2627, 0.1738, 0.4757], ["O", 0.6275, 0.1346, 0.4541], ["O", 0.4568, 0.0064, 0.4779], ["O", 0.021, 0.3701, 0.7123], ["O", 0.0732, 0.0066, 0.4784], ["Zr", 0.33, 0.343, 0.9236], ["O", 0.2704, 0.2009, 0.8907], ["O", 0.3766, 0.5192, 0.9626], ["O", 0.639, 0.986, 0.5687], ["O", 0.8934, 0.8149, 0.7855], ["O", 0.5259, 0.4214, 0.6921], ["Zr", 0.9002, 0.4829, 0.7478], ["O", 0.6766, 0.7852, 0.818], ["O", 0.2608, 0.6112, 0.8292], ["O", 0.3826, 0.3712, 0.4484], ["O", 0.9489, 0.7335, 0.9472], ["Si", 0.2169, 0.0689, 0.9043], ["Zr", 0.2506, 0.0048, 0.5007], ["O", 0.9924, 0.4597, 0.4757], ["O", 0.2671, 0.834, 0.4742], ["O", 0.2341, 0.0477, 0.955], ["O", 0.9284, 0.0702, 0.576], ["O", 0.9678, 0.6932, 0.6326], ["O", 0.1506, 0.8552, 0.7924], ["O", 0.4636, 0.6095, 0.7659], ["O", 0.7022, 0.8023, 0.7304], ["O", 0.675, 0.2026, 0.7962], ["Zr", 0.1224, 0.3591, 0.6583], ["O", 0.6782, 0.5107, 0.9603], ["O", 0.3804, 0.2351, 0.7446], ["O", 0.4586, 0.2756, 0.9603], ["O", 0.0701, 0.0668, 0.8942], ["O", 0.4429, 0.8087, 0.8194], ["Zr", 0.5514, 0.095, 0.5288], ["Zr", 0.0948, 0.6914, 0.591], ["O", 0.2803, 0.7237, 0.6065], ["O", 0.2919, 0.9935, 0.6654], ["O", 0.9132, 0.8578, 0.7053], ["Si", 0.8124, 0.7174, 0.817], ["O", 0.1391, 0.6277, 0.9805], ["O", 0.7974, 0.383, 0.8346], ["O", 0.2579, 0.2975, 0.6083], ["O", 0.4538, 0.8635, 0.7119], ["O", 0.0196, 0.5892, 0.5459], ["O", 0.3889, 0.7145, 0.8877], ["Si", 0.7654, 0.3581, 0.5158], ["O", 0.4926, 0.8351, 0.6148], ["O", 0.0935, 0.772, 0.8814], ["O", 0.7994, 0.0242, 0.7557], ["O", 0.5591, 0.0021, 0.7678], ["O", 0.431, 0.452, 0.8831], ["O", 0.8805, 0.8724, 0.4516], ["O", 0.98, 0.2979, 0.6255], ["Si", 0.6919, 0.3531, 0.7976], ["O", 0.704, 0.5824, 0.678], ["O", 0.0469, 0.4888, 0.8463], ["Si", 0.0182, 0.4548, 0.5257], ["O", 0.0796, 0.5919, 0.7725], ["O", 0.4751, 0.1412, 0.6539], ["Si", 0.1511, 0.0346, 0.6785], ["O", 0.7235, 0.7031, 0.4776], ["Si", 0.5717, 0.5339, 0.6622], ["O", 0.5453, 0.7433, 0.9523], ["Zr", 0.3513, 0.1304, 0.5987], ["O", 0.9389, 0.627, 0.7106], ["Si", 0.6321, 0.6084, 0.5013], ["Si", 0.1524, 0.524, 0.8112], ["O", 0.8294, 0.1246, 0.9059], ["Zr", 0.553, 0.8103, 0.8737], ["O", 0.8723, 0.6906, 0.8632], ["Si", 0.0579, 0.0023, 0.5861], ["O", 0.2541, 0.4078, 0.707], ["O", 0.1535, 0.4988, 0.6148], ["O", 0.556, 0.4164, 0.8034], ["O", 0.6561, 0.9896, 0.652], ["O", 0.3459, 0.503, 0.5637], ["Zr", 0.2515, 0.7979, 0.8539], ["O", 0.8671, 0.3764, 0.986], ["O", 0.0099, 0.2091, 0.9565], ["O", 0.6263, 0.1504, 0.7134], ["O", 0.7177, 0.2199, 0.6363], ["O", 0.159, 0.1801, 0.6904], ["O", 0.5963, 0.6269, 0.8717], ["Zr", 0.1465, 0.2835, 0.7535], ["Si", 0.6713, 0.0976, 0.7609], ["Si", 0.2333, 0.4206, 0.5786], ["O", 0.2854, 0.9626, 0.8769], ["O", 0.0686, 0.8631, 0.5697], ["O", 0.6243, 0.1235, 0.9888], ["Si", 0.1736, 0.9889, 0.7704], ["O", 0.7483, 0.3844, 0.7509], ["O", 0.8833, 0.9013, 0.8919], ["O", 0.3173, 0.0023, 0.7635], ["O", 0.7091, 0.4928, 0.5213], ["O", 0.1338, 0.635, 0.4491], ["Si", 0.7803, 0.986, 0.9142], ["O", 0.571, 0.5119, 0.6114], ["O", 0.2024, 0.7369, 0.6965], ["Si", 0.6244, 0.1331, 0.6606]]}, "definitions": "The barrier for holes is the channel's valence edge less the insulator's, and that for electrons is the insulator's conduction edge less the channel's. By our own rule, the glass's valence edge passes over one filled level for every 20 anions, which in oxides usually puts it 0.2 to 0.7 eV under the highest, and with nitrogen can put it further. Its conduction edge passes over up to as many empty levels that are spread over fewer than ten atoms.", "run_times": ["r²SCAN and HSE06 on the channel's crystal in our DFT code (8 atoms): 26 s on 16 vCPUs (Intel Xeon).", "melt, quench and vibrations of the glass with PET-MAD, 6 runs (108 atoms): 3,154 to 3,234 s each on 4 vCPUs (AMD EPYC).", "r²SCAN relaxation of the glass in our DFT code, 6 runs (108 atoms): 109 to 678 s each on 16 vCPUs (AMD EPYC, Intel Xeon).", "levels of the glass in our DFT code, once with HSE06 and twice with dielectric-dependent PBE0, 6 runs (108 atoms): 219 to 726 s each on 16 vCPUs (AMD EPYC, Intel Xeon).", "melt and quench of the insulator on the channel with PET-MAD, 10 runs (224 atoms): 966 to 2,004 s each on 16 vCPUs (AMD EPYC, Intel Xeon).", "r²SCAN relaxation of the stack in our DFT code, 10 runs (224 atoms): 88 to 419 s each on 16 vCPUs (AMD EPYC, Intel Xeon)."]}